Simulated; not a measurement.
{"formula": "Sc9Al3O2", "space_group": "P-3m1", "property": "relaxed structure and formation energy", "method": {"name": "r²SCAN", "program": "dft", "known_error": "On alloys and other crystals with few anions or none in our tests, it missed measured formation enthalpies by 0.05 eV per atom and volumes by 1.5% on average. Its competing phases and elements may have used one too. Put on one zero, their energies agreed within 0.13 meV per atom in nine of ten, but about one magnetic run in fifty ended in another state."}, "notes": ["A learned potential took the relaxation's first steps, and DFT finished it. No distortion of lower symmetry was looked for, except any that an order of spins or orbitals brings, so the crystal may be unstable against one.", "The hull is built from a list of measured and predicted phases of these elements, in the same method. Most of those were relaxed by a learned potential and then loosely by DFT, which in a few left the potential's cell as it was.", "In our tests the cohesive energies of 22 transition metals missed by 0.4 eV per atom on average, and a compound carries its elements' errors in proportion.", "The states at the Fermi level are averaged over about 0.1 eV.", "A label such as Sc1 counts that element's sites, in the structure's order.", "The formation energy is relative to hcp Sc (ferromagnetic in r²SCAN, unlike the real metal; the moments lower it by about 40 meV per atom), fcc Al and O₂ molecules.", "Our list of phases has no other structure of this formula, so none was compared."], "caution": "Some of these results are doubtful; see the notes after them.", "values": {"formation_energy_eV_per_atom": -1.184, "energy_above_hull_meV_per_atom": 18, "cohesive_energy_eV_per_atom": 4.95, "band_gap_eV": 0.0, "states_at_fermi_level_per_eV_per_atom": 0.62, "unenhanced_sommerfeld_coefficient_mJ_per_K2_per_mol_of_atoms": 1.45, "density_g_per_cm3": 3.36, "volume_Å3_per_atom": 18.28, "magnetic_order": "ferromagnetic", "kind_of_order_is_decided_in_this_method": true, "net_moment_μB_per_formula_unit": 3.64, "dimensions_of_bonding": 3, "is_polar": false, "nearest_neighbours_Å": {"Sc–O": 2.18, "Sc–Al": 3.11}, "neighbours": {"Sc1": "2 O at 2.18 Å (180° apart), 8 Sc at 3.11 Å and 4 Al (2 at 3.11 and 2 at 3.12 Å)", "Sc2": "1 O at 2.23 Å, 8 Sc (6 at 3.11 and 2 at 3.12 Å) and 4 Al at 3.11 Å", "Al1": "12 Sc at 3.11 Å [cuboctahedron]", "Al2": "12 Sc (9 at 3.11 and 3 at 3.12 Å) [cuboctahedron]", "O": "6 Sc (3 at 2.18 and 3 at 2.23 Å) [OSc₆ octahedron]"}, "lowest_mixture_of_other_formulas": [{"formula": "Sc3AlO", "space_group": "Pm-3m", "share_of_atoms": 0.714, "formation_energy_eV_per_atom": -1.565, "structure_is_from": "OQMD"}, {"formula": "Sc3Al", "space_group": "P6_3/mmc", "share_of_atoms": 0.286, "formation_energy_eV_per_atom": -0.295, "structure_is_from": "the Materials Project"}], "energy_above_that_mixture_meV_per_atom": 18}, "structure": {"cell": {"a": 6.226, "c": 7.624}, "sites": [["Sc", "3e", 0.5, 0, 0], ["Sc", "6i", 0.1663, 0.8337, 0.333], ["Al", "1a", 0, 0, 0], ["Al", "2d", "1/3", "2/3", 0.6658], ["O", "2d", "1/3", "2/3", 0.1614]], "relaxed_in": "r²SCAN", "before_relaxation": {"source": "a calculated one from the Alexandria database", "space_group": "P-3m1", "cell": {"a": 6.242, "c": 7.654}, "sites": [["Sc", "3e", 0.5, 0, 0], ["Sc", "6i", 0.1673, 0.8327, 0.3326], ["Al", "1a", 0, 0, 0], ["Al", "2d", "1/3", "2/3", 0.6659], ["O", "2d", "1/3", "2/3", 0.1617]]}}, "notes_on_the_results": {"notes": ["The relaxed crystal is itself among the listed phases, one from Alexandria.", "DFT often gives a metal weak moments that the real one lacks, so this one's may not be real."]}, "run_times": {"relaxation_and_ground_state": ["The learned potential PET-MAD, first guess at the structure, which DFT may not use (14 atoms): 15 s on 4 vCPUs (AMD EPYC).", "r²SCAN single point, 13 runs: from 10 s (14 atoms, 36 k-points, spin-polarised) to 2.3 min (28 atoms, 243 k-points, spin-polarised) on 4 vCPUs, summing to 14 min.", "r²SCAN single point (28 atoms, 72 k-points, spin-polarised, light settings): 4 s on one H100 GPU.", "r²SCAN single point (28 atoms, 72 k-points, spin-polarised, light settings): 31 s on 16 vCPUs (AMD EPYC).", "r²SCAN relaxation (14 atoms, 144 k-points, spin-polarised, 5 steps): 41 s on 4 vCPUs (Intel Xeon 6975P-C).", "r²SCAN single point with band energies (14 atoms, 486 k-points, bands at 117 k-points, spin-polarised): 32 s on 16 vCPUs (Intel Xeon).", "Together these used 75 vCPU-minutes and 4 s of an H100."]}}